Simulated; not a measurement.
{"film": "amorphous SiOₓ with x = 1.75", "guest": "Cd", "method": "Plane-wave PAW DFT in our DFT code, at Γ, in fixed periodic cells with one added atom of the guest. Many starts were proposed by a learned potential, and r²SCAN found every structure here, with a cutoff of 330 eV, coarse grids and a held total spin. Energies are single points at those structures, with a free spin and the program's search for lower electronic states, in r²SCAN, r²SCAN+rVV10 and PBEsol at 570 eV, and in HSE06 and DD-PBE0 at 510 eV. (The cutoffs are smooth, and the program's warnings quote their upper ends, 10% higher.) Another method may prefer another site, spin or path than r²SCAN's. DD-PBE0 is PBE0 with 1/ε∞ of exact exchange, here 0.43. A full shell with a wide gap was tested for a magnetic state only in r²SCAN. There is no spin–orbit coupling, and no thermal or zero-point term. A cell's highest filled and lowest empty Kohn–Sham levels are given where they lie at the guest, shifted for its images, which can put them outside the gap.", "cells": "The film is modelled by 5 periodic cells, with no surface, which were chosen from 12 for a low energy and a wide gap. Each was built from chosen groups, with no dangling bond, by Wooten, Winer and Weaire's bond switching on our own rough springs, at a chosen 2.2 g/cm³, so its chemistry is assumed, and a deposited film has more defects. The learned potential PET-MAD-S 1.6 then relaxed each, with or without a brief anneal, and kept whichever of 30 or more local disturbances lowered it, and r²SCAN+rVV10 relaxed it to zero stress. This record uses 2 of them.", "check_against_measurements": "We found no measured energy of solution or charge level to check these against. Ten ions' bonds in silica, two silicate glasses and As₂Se₃ were a mean of 3.7% from those in X-ray absorption, and mostly too long, which missed our mark of 3%. The measured ions have compensating charges nearby, which these lack, and six are in a glass of another composition.", "known_errors": "Cells scatter by a median 0.14 eV, and in 10 trials another seed's first search moved the stablest energy by a mean of 0.15 eV (each about 6% of a typical one), and at worst by 0.65 eV. In cells four times as large, 9 energies at charge +1 moved by a mean of 0.02 eV (about 1%), 16 at +2 by 0.10 eV (2%), and 10 at higher charges by 0.25 eV (5%), and at worst by 0.53 eV. About a tenth of charged sites have a potential that is centred away from the guest, and can be further off. VASP's r²SCAN, at the same structures, differed from 21 energies of solution by a mean of 0.04 eV (1.5%). A search twice as hard found a site over 0.1 eV lower for 16 of 81 charges, and ended that much higher for 3. Real films have rarer and deeper sites, and other defects, than a few small cells do, and their density may differ.", "film_alone": {"atoms_in_a_cell": {"Si": 40, "O": 70}, "density_g_per_cm3": 2.28, "r²SCAN_permittivity_at_Γ_as_a_median_of_three_cells": {"static": 4.16, "optical": 2.35}, "gap_at_Γ_eV": {"r²SCAN": 4.88, "r²SCAN+rVV10": 4.83, "PBEsol": 4.38, "HSE06": 5.78, "DD-PBE0": 8.06}}, "definitions": "An energy of solution is that of moving one atom from its own crystal (hcp Cd, relaxed in each semilocal method on a dense mesh), or from the vacuum, to the lowest site found in a cell. Any electrons go to or from the middle of that method's gap. A real contact sets another Fermi level, and each eV higher adds the charge × 1 eV, so a negative energy needn't mean that the metal dissolves. A charge is the whole cell's, and needn't be the guest's oxidation state. Its images are corrected by Kumagai and Oba's scheme. Charges from 0 to +2 were tried. A learned potential relaxed over 100 starts in a cell, in its voids and its bonds, and at each charge r²SCAN relaxed the lowest few and some others. The guest replaces no atom, so a slow reaction with the film could end lower. A charge has values only if r²SCAN leaves no loose electron, hole or spin in the film in at least half of the cells, though the film's own bonds may take up or give a pair of electrons. A level under 0 or over the gap lies in a band. Two of the film's atoms count as bonded up to 0.33 Å over their covalent radii's sum, unless both are Si, Ge, B or P and they share two or more N, O or C neighbours. A bond is listed as broken or made only if their distance also changes by over 0.5 Å, and a metal's contacts with metals, Si or Ge aren't listed.", "stablest_charge_at_mid-gap": {"r²SCAN": "0", "r²SCAN+rVV10": "0", "PBEsol": "0", "HSE06": "0", "DD-PBE0": "0"}, "its_mean_energy_of_solution_eV": {"from_its_crystal": {"r²SCAN": 0.93, "r²SCAN+rVV10": 0.88, "PBEsol": 1.15}, "from_the_free_atom": {"r²SCAN": -0.14, "r²SCAN+rVV10": -0.45, "PBEsol": -0.04, "HSE06": 0.13, "DD-PBE0": 0.14}}, "mean_charge_levels_over_the_valence_edge_eV": {"r²SCAN": {"+2/+1": 0.62, "+1/0": 0.95}, "r²SCAN+rVV10": {"+2/+1": 0.66, "+1/0": 0.96}, "PBEsol": {"+2/+1": 0.52, "+1/0": 0.66}, "HSE06": {"+2/+1": 1.09, "+1/0": 1.42}, "DD-PBE0": {"+2/+1": 2.47, "+1/0": 2.8}}, "methods_agree_on": {"the_stablest_charge": true, "the_sign_from_its_crystal": true, "the_sign_from_the_free_atom": false}, "by_charge": {"0": {"mean_from_its_crystal_eV": {"r²SCAN": 0.93, "r²SCAN+rVV10": 0.88, "PBEsol": 1.15}, "mean_from_the_free_atom_eV": {"r²SCAN": -0.14, "r²SCAN+rVV10": -0.45, "PBEsol": -0.04, "HSE06": 0.13, "DD-PBE0": 0.14}, "r²SCAN_lowest_sites": {"cell 1": {"from_its_crystal_eV": 0.99, "film's_bonds_changed": "none", "neighbours_Å": "none (the nearest is O at 3.28)", "cell's_moment_μB": 0, "highest_filled_level": {"over_the_film's_valence_edge_eV": 1.34, "share_on_the_guest": 0.76}, "atoms_within_3.6_Å_of_the_guest_xyz": "O 2.70 1.58 -1.00; O -2.48 -2.16 0.34; O 0.09 3.34 0.75; O -2.61 -1.06 -1.95; O 1.52 0.17 3.08; O 3.52 -0.27 0.65"}, "cell 2": {"from_its_crystal_eV": 0.88, "film's_bonds_changed": "none", "neighbours_Å": "none (the nearest is O at 3.81)", "cell's_moment_μB": 0, "highest_filled_level": {"over_the_film's_valence_edge_eV": 1.05, "share_on_the_guest": 0.84}}}}, "+1": {"mean_from_its_crystal_eV": {"r²SCAN": 2.42, "r²SCAN+rVV10": 2.34, "PBEsol": 2.67}, "mean_from_the_free_atom_eV": {"r²SCAN": 1.35, "r²SCAN+rVV10": 1.01, "PBEsol": 1.48, "HSE06": 1.6, "DD-PBE0": 1.36}, "r²SCAN_lowest_sites": {"cell 1": {"from_its_crystal_eV": 2.53, "charge_correction_in_that_eV": 0.39, "film's_bonds_changed": "none", "neighbours_Å": "O 2.57, O 2.60, O 2.65", "cell's_moment_μB": 1.0, "guest's_Hirshfeld_moment_μB": 0.72, "highest_filled_level": {"over_the_film's_valence_edge_eV": -0.13, "share_on_the_guest": 0.67}, "lowest_empty_level": {"over_the_film's_valence_edge_eV": 1.2, "share_on_the_guest": 0.67}, "atoms_within_3.6_Å_of_the_guest_xyz": "O 1.66 0.47 -1.91; O 0.85 -1.96 1.48; O 0.43 -1.66 -2.02; O 2.54 0.91 0.51; O -1.71 -2.16 1.53; Si 2.93 1.12 -1.09; Si -0.38 -3.05 1.27; Si 1.38 -0.73 -3.01; O -0.27 3.42 -0.50; O -0.30 -3.49 -0.27"}, "cell 2": {"from_its_crystal_eV": 2.32, "charge_correction_in_that_eV": 0.39, "film's_bonds_changed": "none", "neighbours_Å": "O 2.52, O 2.55", "cell's_moment_μB": 1.0, "guest's_Hirshfeld_moment_μB": 0.71, "highest_filled_level": {"over_the_film's_valence_edge_eV": -0.11, "share_on_the_guest": 0.64}, "lowest_empty_level": {"over_the_film's_valence_edge_eV": 1.11, "share_on_the_guest": 0.66}, "atoms_within_3.6_Å_of_the_guest_xyz": "O 2.03 0.12 -1.49; O 1.75 -1.85 -0.02; O -1.02 0.25 -2.67; O 1.21 1.52 2.31; O 0.55 3.13 0.20; O -3.06 -0.34 -1.06; Si 2.74 -1.33 -1.22; O -1.15 2.38 2.04; Si 0.38 2.85 1.79; Si -2.31 -0.76 -2.45; O 0.26 -3.24 1.53"}}}, "+2": {"mean_from_its_crystal_eV": {"r²SCAN": 4.24, "r²SCAN+rVV10": 4.1, "PBEsol": 4.34}, "mean_from_the_free_atom_eV": {"r²SCAN": 3.17, "r²SCAN+rVV10": 2.76, "PBEsol": 3.14, "HSE06": 3.39, "DD-PBE0": 2.92}, "r²SCAN_lowest_sites": {"cell 1": {"from_its_crystal_eV": 4.18, "charge_correction_in_that_eV": 1.48, "film's_bonds_changed": "none", "neighbours_Å": "O 2.21, O 2.25, O 2.28, O 2.32", "cell's_moment_μB": 0, "lowest_empty_level": {"over_the_film's_valence_edge_eV": 1.11, "share_on_the_guest": 0.46}, "atoms_within_3.6_Å_of_the_guest_xyz": "O -1.13 1.58 1.05; O -0.40 -1.37 -1.74; O 2.28 -0.08 0.15; O 0.10 -2.26 0.49; O -2.78 0.42 -0.47; O -0.73 0.93 -2.74; Si -0.12 -2.85 -1.06; Si -2.41 1.95 -0.01; Si -0.51 -0.61 -3.23; O 2.34 -0.66 -2.39; Si 3.01 0.36 1.60; O -1.69 2.75 -1.21; Si -0.47 2.70 2.20; Si 3.31 -0.15 -1.21; Si 0.04 -2.88 2.04; O -0.76 -1.85 2.99"}, "cell 2": {"from_its_crystal_eV": 4.3, "charge_correction_in_that_eV": 1.45, "film's_bonds_changed": "none", "neighbours_Å": "O 2.22, O 2.26, O 2.31, O 2.37, O 2.49, O 2.57", "cell's_moment_μB": 0, "lowest_empty_level": {"over_the_film's_valence_edge_eV": 1.59, "share_on_the_guest": 0.45}, "atoms_within_3.6_Å_of_the_guest_xyz": "O -0.99 1.96 -0.37; O -0.88 -1.48 1.47; O 1.03 -1.10 -1.75; O 2.00 -1.12 0.57; O -1.86 -1.44 -0.81; O 0.99 2.03 1.23; O 0.00 0.41 2.97; O -1.10 -0.11 -2.80; Si 2.16 -1.95 -0.87; Si 0.09 3.07 0.32; Si -2.15 -2.14 0.64; Si 1.39 1.21 2.60; Si -2.46 -0.56 -2.04; Si -0.60 -1.11 3.08; Si 0.31 -0.80 -3.22; Si 2.94 -0.21 1.63; O -3.06 0.82 -1.46; Si -2.30 2.24 -1.37"}}}}, "doubts": ["Some of these results are doubtful; see the notes after them."], "notes_on_the_results": {"doubts": ["No lower charge than the stablest was tried."]}, "run_times": ["the guest's starting places, by geometry alone, 2 runs: 11 to 12 s each on 4 vCPUs (AMD EPYC 9755).", "relaxations with a learned potential, and not DFT, 12 runs (111 atoms): 4 to 19 s each on one shared H100.", "relaxations at each charge, in r²SCAN at the searches' cutoff, in our DFT code, 2 runs (111 atoms): 54 to 65 s each on one H100.", "single points in r²SCAN, then r²SCAN+rVV10, then PBEsol, with the search for lower states, in our DFT code, 8 runs (110 to 111 atoms): 52 to 165 s each on 8 vCPUs (AMD EPYC, AMD EPYC 9755).", "single points in HSE06, then DD-PBE0, with the search for lower states, in our DFT code, 2 runs (110 atoms): 16 to 18 s each on one H200.", "single points in HSE06, then DD-PBE0, with the search for lower states, in our DFT code, 6 runs (111 atoms): 14 to 29 s each on one H100.", "relaxations of the film with the guest taken out, in r²SCAN at the searches' cutoff, in our DFT code, 2 runs (110 atoms): 136 to 245 s each on 4 vCPUs (AMD EPYC 9755).", "the free atom in r²SCAN, in our DFT code (1 atoms): 21 s on 8 vCPUs (AMD EPYC).", "the free atom in r²SCAN+rVV10, in our DFT code (1 atoms): 33 s on 8 vCPUs (AMD EPYC).", "the free atom in PBEsol, in our DFT code (1 atoms): 8 s on 8 vCPUs (AMD EPYC).", "the free atom in HSE06, in our DFT code (1 atoms): 29 s on 8 vCPUs (AMD EPYC).", "the free atom in DD-PBE0, in our DFT code (1 atoms): 50 s on 8 vCPUs (AMD EPYC 9755).", "the guest's own crystal, relaxed in r²SCAN, in our DFT code (2 atoms): 21 s on 8 vCPUs (AMD EPYC).", "the guest's own crystal, relaxed in r²SCAN+rVV10, in our DFT code (2 atoms): 26 s on 8 vCPUs (AMD EPYC).", "the guest's own crystal, relaxed in PBEsol, in our DFT code (2 atoms): 16 s on 8 vCPUs (AMD EPYC)."]}